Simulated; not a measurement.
{"formula": "VOBr", "space_group": "Pmmn", "property": "dielectric response", "method": {"name": "r²SCAN+U+rVV10 (U = 1 eV on V) finite displacements for the vibrations and the Born charges, by forces and Berry phases, and HSE06 perturbation theory for the electronic permittivity, at 0 K, in its magnetic order and averaged over that order's domains", "program": "dft", "known_error": "In our tests of this method on magnetic insulators in which HSE06 gave a value, most of them with a U, the electronic permittivity was typically 5% from the measured one (12 crystals, whose mean errors reached 10%), and the static one typically 7% (15, many measured at room temperature, whose mean errors reached 21%), but no tested crystal was made of layers or chains."}, "notes": ["Perturbation theory here doesn't take r²SCAN with spin, so the electronic permittivity is HSE06's, on the same structure.", "The indices and the reflectance, at normal incidence, hold well below the gap and above the vibrations, and the polarisability is by Clausius and Mossotti's relation. A single permittivity is a mean over directions, and the single index and the reflectance follow from the mean electronic permittivity. The principal indices are listed lowest first, and the birefringence is their spread.", "Tensors have x along a and y in the plane of a and b, and a Born tensor is that of the atom at its site's listed position, with a row for each direction of the field.", "The listed frequencies are harmonic, at Γ and transverse, with each degenerate set given once. Stability away from Γ wasn't calculated.", "The remaining notes are on the crystal's structure and ground state.", "In our tests on oxides, the gap in r²SCAN with a U missed measured ones by 0.5 eV on average, and was about as often too wide as too narrow.", "r²SCAN+U+rVV10 can choose the wrong magnetic order, or give one to a crystal that really has none."], "caution": "Some of these results are doubtful; see the notes after them.", "structure": {"origin_choice": 2, "cell": {"a": 3.418, "b": 3.759, "c": 8.42}, "sites": [["V", "2a", 0.25, 0.25, 0.1069], ["O", "2b", 0.25, 0.75, 0.0401], ["Br", "2b", 0.25, 0.75, 0.6731]], "relaxed_in": "r²SCAN+U+rVV10 (U = 1 eV on V)", "starting_structure": "a measured one from the Crystallography Open Database"}, "values": {"static_permittivity": 8.35, "electronic_permittivity": 4.32, "ionic_permittivity": 4.03, "refractive_index": 2.08, "principal_refractive_indices": [1.98, 2.02, 2.226], "birefringence": 0.246, "reflectance_below_the_gap": 0.123, "electronic_polarisability_Å3_per_formula_unit": 6.78, "static_permittivity_tensor": [[9.76, 0, 0], [0, 10.4, 0], [0, 0, 4.94]], "electronic_permittivity_tensor": [[4.95, 0, 0], [0, 4.08, 0], [0, 0, 3.92]], "born_charges_e": [{"site": "V", "mean": 3.38, "tensor": [[3.7, 0, 0], [0, 4.24, 0], [0, 0, 2.21]]}, {"site": "O", "mean": -2.42, "tensor": [[-2.02, 0, 0], [0, -3.9, 0], [0, 0, -1.34]]}, {"site": "Br", "mean": -0.96, "tensor": [[-1.68, 0, 0], [0, -0.34, 0], [0, 0, -0.87]]}], "infrared_active_frequencies_cm-1": [74, 172, 253, 399, 466, 496], "permittivity_that_each_adds": [0.28, 0.66, 0.1, 0.94, 1.82, 0.24], "other_optical_frequencies_cm-1": [57, 106, 142, 244, 248, 349, 359, 450, 595], "highest_polar_longitudinal_frequency_cm-1": 713}, "ground_state": {"method": "r²SCAN+U+rVV10", "program": "dft", "energy_above_hull_meV_per_atom": 0, "magnetic_order": "antiferromagnetic"}, "notes_on_the_results": {"notes": ["Light that passes straight through the layers has indices of 2.020 and 2.226, which differ by 0.206.", "For a field straight across the layers the static permittivity is 4.94. Of the 4.03 that the ions add to the mean permittivity, 1.82 comes from the vibration at 466 cm⁻¹ (kinetic energy 77% O and 23% V), 0.94 from that at 399 cm⁻¹ (74% O and 26% V) and 0.66 from that at 172 cm⁻¹ (46% Br, 39% V and 15% O). The lowest vibration that adds 0.1 or more is at 74 cm⁻¹ (46% Br, 42% V and 12% O), and adds 0.28. The polar vibrations' mean frequency, weighted by what each adds and taken over inverse squares, is 212 cm⁻¹.", "The lowest optical vibration's kinetic energy is 100% Br, and the highest one's 96% O.", "Where the gap without exact exchange is narrow or closed, as it is here, HSE06's electronic permittivity can be far off.", "The structure's symmetry forbids piezoelectricity.", "For comparison, the crystal was relaxed again and calculated wholly in PBEsol, with a U of 2.4 eV on V, without dispersion forces. Its volume there is 2.8% larger. Its gap on the k-mesh is then 1.40 eV. That gives a mean electronic permittivity of 4.87 and a static one of 8.85, with the lowest vibration at 49 cm⁻¹. That relaxation, and any run in PBEsol with phonons or Berry phases, count in this record's times, but not in its values.", "The remaining notes are on the crystal's structure and ground state.", "In its magnetic order, a distortion strains the crystal by up to 0.4%, which is averaged out in the structure that is given."]}, "run_times": {"this_property": ["r²SCAN+U+rVV10 finite-difference Γ-point phonons with their ground state (12 atoms, 72 k-points, spin-polarised): 78 s on 16 vCPUs (AMD EPYC).", "r²SCAN+U+rVV10 single point with Berry-phase polarisation, 10 runs (12 atoms, 144 k-points, spin-polarised): 7 to 39 s each on 16 vCPUs, summing to 3.6 min.", "HSE06 single point (12 atoms, 24 k-points, spin-polarised): 99 s on 16 vCPUs (Intel Xeon).", "HSE06 DFPT permittivity and Born charges with their ground state (12 atoms, 24 k-points, further k-points of its own for the field's response, spin-polarised): 2.8 min on 32 vCPUs (Intel Xeon).", "PBEsol+U single point, 4 runs (12 atoms, spin-polarised): from 7 s (36 k-points, light settings) to 11 s (48 k-points) on 4 vCPUs (AMD EPYC), summing to 37 s.", "PBEsol+U search for the lowest filling of the orbitals, 2 runs (12 atoms, 12 k-points, spin-polarised, light settings): 4 to 15 s each on 4 vCPUs (AMD EPYC).", "PBEsol+U relaxation, 2 runs (12 atoms, spin-polarised): 13 s (48 k-points, 8 steps) and 13 s (180 k-points, 2 steps) on 16 vCPUs (AMD EPYC).", "PBEsol+U single point with band energies, 2 runs (12 atoms, 180 k-points, spin-polarised): 9 s (bands at 30 k-points) and 15 s (bands at 102 k-points) on 16 vCPUs (AMD EPYC).", "PBEsol+U DFPT Γ-point phonons, permittivity and Born charges with their ground state (12 atoms, 96 k-points, further k-points of its own for the field's response, spin-polarised): 54 s on 16 vCPUs (AMD EPYC).", "Together these used 3.8 vCPU-hours."]}}